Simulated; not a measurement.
{"formula": "B2AsP", "space_group": "I-42d", "property": "infrared spectrum", "method": {"name": "r²SCAN, from the harmonic vibrations at Γ and the Born charges", "program": "dft", "known_error": "In our tests of r²SCAN on 200 measured infrared and Raman lines of 41 crystals, half of the frequencies were within 1.6% and nine in ten within 7%, soft ones worst, but no intensity was compared with a measurement."}, "notes": ["By symmetry, the optical modes are A1 + 3B1, seen in Raman spectra alone; 3B2 + 6E, seen in both Raman and infrared spectra; and 2A2, seen in neither.", "Only a few kinds of bond are examined in naming a mode's motion, so it may also stretch others.", "The lines are at their harmonic, transverse frequencies. Stability away from Γ wasn't calculated. Intensities are areas, averaged over directions and for a mole of the formula as it's written. A relative one has the largest as 100, and is null where symmetry forbids the line. Brackets give the direction of the field that is absorbed. Only the main shares of the kinetic energy are given.", "The remaining notes are on the crystal's structure and ground state.", "The gap in r²SCAN is typically 20 to 30% too narrow, by our tests."], "structure": {"cell": {"a": 4.659, "c": 9.305}, "sites": [["B", "8d", 0.2684, 0.25, 0.125], ["As", "4a", 0, 0, 0], ["P", "4b", 0, 0, 0.5]], "relaxed_in": "r²SCAN", "starting_structure": "a calculated one from the Alexandria database"}, "values": {"infrared_active_lines": 9, "strongest_line_cm-1": 774, "its_intensity_km_per_mol": 77.9, "total_intensity_km_per_mol": 132, "highest_polar_longitudinal_frequency_cm-1": 793, "lines": [{"frequency_cm-1": 224, "symmetry": "E (⊥ c)", "relative_intensity": 0, "raman_active": true, "kinetic_energy": "As 88%"}, {"frequency_cm-1": 262, "symmetry": "B1", "relative_intensity": null, "raman_active": true, "kinetic_energy": "As 89%"}, {"frequency_cm-1": 301, "symmetry": "B2 (∥ c)", "relative_intensity": 2, "raman_active": true, "kinetic_energy": "P 55%, As 35%"}, {"frequency_cm-1": 348, "symmetry": "E (⊥ c)", "relative_intensity": 2, "raman_active": true, "kinetic_energy": "P 54%, As 35%"}, {"frequency_cm-1": 391, "symmetry": "E (⊥ c)", "relative_intensity": 1, "raman_active": true, "kinetic_energy": "P 81%"}, {"frequency_cm-1": 472, "symmetry": "B1", "relative_intensity": null, "raman_active": true, "kinetic_energy": "P 86%"}, {"frequency_cm-1": 637, "symmetry": "E (⊥ c)", "relative_intensity": 0, "raman_active": true, "kinetic_energy": "B 93%", "motion": "stretches B–As"}, {"frequency_cm-1": 645, "symmetry": "A1", "relative_intensity": null, "raman_active": true, "kinetic_energy": "B 100%", "motion": "stretches B–As and B–P"}, {"frequency_cm-1": 647, "symmetry": "A2", "relative_intensity": null, "raman_active": false, "kinetic_energy": "B 100%", "motion": "stretches B–As"}, {"frequency_cm-1": 693, "symmetry": "E (⊥ c)", "relative_intensity": 6, "raman_active": true, "kinetic_energy": "B 85%", "motion": "stretches B–P"}, {"frequency_cm-1": 718, "symmetry": "B2 (∥ c)", "relative_intensity": 11, "raman_active": true, "kinetic_energy": "B 94%", "motion": "stretches B–As"}, {"frequency_cm-1": 745, "symmetry": "B1", "relative_intensity": null, "raman_active": true, "kinetic_energy": "B 93%", "motion": "stretches B–As and B–P"}, {"frequency_cm-1": 771, "symmetry": "A2", "relative_intensity": null, "raman_active": false, "kinetic_energy": "B 100%", "motion": "stretches B–P"}, {"frequency_cm-1": 774, "symmetry": "E (⊥ c)", "relative_intensity": 100, "raman_active": true, "kinetic_energy": "B 76%, P 22%", "motion": "stretches B–P"}, {"frequency_cm-1": 791, "symmetry": "B2 (∥ c)", "relative_intensity": 46, "raman_active": true, "kinetic_energy": "B 80%, P 19%", "motion": "stretches B–P"}]}, "ground_state": {"method": "r²SCAN", "program": "dft", "energy_above_hull_meV_per_atom": 17, "magnetic_order": "none"}, "notes_on_the_results": {"notes": ["The Born charges, as means over directions and each element's atoms, are −0.44 for B, 0.48 for As and 0.40 for P."]}, "run_times": {"this_property": ["r²SCAN DFPT Γ-point phonons, permittivity and Born charges with their ground state (8 atoms, 128 k-points, 432-point k-mesh for the density and further k-points of its own for the field's response): 41 s on 4 vCPUs (Intel Xeon 6975P-C)."]}}